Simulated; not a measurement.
{"material": "amorphous Si₆₁Bi₂₆Ga₁₃ oxide", "family": "optical oxide films and glasses", "design": {"base": "Si", "second": "Ga", "second_percent": 13, "third": "Bi", "third_percent": 26, "fourth": null, "fourth_percent": 0}, "nominal_atomic_percent": {"Bi": 9.27, "Ga": 4.63, "O": 64.35, "Si": 21.75}, "method": "One cell of this glass, which learned potentials quenched from the melt and DFT then relaxed. One cell's values scatter about the glass's. Springs kept the hot anions from pairing. So fast a quench leaves more disorder than a real glass has, and the composition may really crystallise or unmix. VASP then calculated the cells in r²SCAN+rVV10 at one k-point, without spin. A cell counts as relaxed if no force is over 0.15 eV/Å. A learned potential proposes how the ions follow a strain or a field, and directions in which it slides are pinned. That can leave one cell's modulus a fifth too high. The moduli are Voigt's averages, an upper bound. Neighbours are counted within 1.32 times the cation's usual distance to its three nearest anions, and their means are over the cations. The mean bond length averages each kind of bond's median. The formation energy is from the elements' crystals and molecules, whose runs had their own cutoff and k-meshes, with no correction. The electrons' responses are plain r²SCAN's. ε∞ and the Born charges are from our DFT code, by perturbation theory on a 3×3×3 mesh, and the ions' part of κ from its r²SCAN+rVV10 forces at one k-point. For the charges and the ions' part, our DFT code first relaxed each cell's atoms and volume again, in r²SCAN+rVV10. ε∞, the other values and any relaxed structure shown are of the cells as VASP had relaxed them. The spectrum is VASP's, of independent electrons on a 2×2×2 mesh, with the empty bands raised by HSE06's shift. Tauc's line is fitted where α is 30,000 to 200,000 per cm, and no gap is given where it ends well below the cells' lowest transitions. The index is at 633 nm, from our DFT code's ε∞, with that spectrum's dispersion.", "check_against_measurements": {"summary": "Against measurements on dense films and bulk glasses of oxides and oxynitrides, this method's mean error, and its root-mean-square error in a change, were: density 1% low and 5% (45 cases); Young's modulus 18% low and 21% (29 cases); index 1% high and 3% (34 cases); dielectric constant κ 3% low and 37% (76 cases); Tauc gap 13% low and 23% (31 cases, and 1 with no value). Over amorphous materials of all sorts, they were 1% high and 2% for 50 bond lengths, and 1% high and 13% for 53 coordination numbers. No formation energy or thermal conductivity was compared. Those cases had ε∞, the Born charges and the forces from VASP, so the index and κ with our DFT code's haven't been compared with measurements.", "properties": {"density": {"bar": "met", "least_change_taken_as_resolved": "12%"}, "Young's modulus": {"bar": "missed, with an error in a change of 21% (23% among films), against a bar of 11% and 64% for predicting no change", "least_change_taken_as_resolved": "26%"}, "refractive index": {"bar": "missed, with an error in a change of 4.1% among films, against a bar of 3.5% and 19% for predicting no change", "least_change_taken_as_resolved": "7%"}, "dielectric constant κ": {"bar": "missed, with an error in a change of 37% (45% among films), against a bar of 15% and 90% for predicting no change", "least_change_taken_as_resolved": "57%"}, "Tauc gap": {"bar": "missed, with an error in a change of 23%, against a bar of 9% and 39% for predicting no change", "least_change_taken_as_resolved": "26%"}, "mean bond length": {"bar": "missed, with an error in a change of 2.7% among films, against a bar of 2% and 22% for predicting no change", "least_change_taken_as_resolved": "4%"}, "mean coordination number": {"bar": "missed, with an error in a change of 13% (15% among films), against a bar of 10% and 69% for predicting no change", "least_change_taken_as_resolved": "17%"}}}, "doubts": ["Our DFT code's relaxation rearranged it, moving an atom by 1.0 Å, so the ions' part of its κ is of a different structure from its other values."], "atoms_in_the_cell": {"Bi": 9, "Ga": 5, "O": 65, "Si": 22}, "density_g_per_cm3": 4.543, "youngs_modulus_gpa": 63.676, "mean_coordination": 4.139, "mean_bond_length_angstrom": 1.824, "formation_energy_ev_per_atom": -2.482, "static_dielectric_constant": 8.277, "refractive_index": 1.77, "tauc_gap_ev": 4.214, "bulk_modulus_gpa": 45.116, "shear_modulus_gpa": 25.173, "electronic_dielectric_constant": 3.047, "hse06_gap_between_levels_at_gamma_ev": 4.154, "failures": [], "structure_from_the_learned_potential": {"cubic_cell_side_angstrom": 11.288, "positions_angstrom": {"Bi": [[0.649, 9.675, 10.774], [8.387, 10.556, 1.357], [5.78, 2.414, 6.708], [10.898, 8.623, 2.629], [6.657, 9.813, 5.057], [0.144, 3.326, 5.671], [2.568, 6.323, 2.711], [7.409, 7.041, 10.799], [10.02, 7.104, 6.158]], "Ga": [[1.154, 2.68, 1.526], [0.491, 0.137, 3.123], [2.998, 11.169, 5.13], [9.462, 1.997, 3.08], [3.074, 4.694, 7.638]], "O": [[4.802, 3.827, 2.217], [6.834, 10.875, 3.107], [8.458, 5.996, 6.87], [3.806, 9.045, 10.969], [7.734, 10.941, 8.802], [2.311, 4.007, 10.365], [4.588, 10.012, 1.999], [8.702, 10.224, 5.353], [11.185, 6.368, 7.684], [8.353, 8.669, 9.958], [3.364, 6.754, 5.121], [1.452, 8.052, 6.586], [5.522, 10.858, 10.248], [1.685, 3.885, 6.827], [10.148, 9.008, 0.664], [9.998, 5.989, 2.101], [4.001, 7.476, 1.816], [4.578, 0.262, 4.22], [9.375, 3.179, 11.167], [6.484, 5.921, 1.965], [2.569, 6.331, 8.262], [10.645, 11.034, 9.7], [9.78, 9.469, 7.854], [5.412, 7.264, 6.608], [5.264, 1.261, 1.861], [7.379, 1.419, 10.647], [1.006, 1.876, 11.216], [1.09, 10.016, 2.138], [5.689, 5.867, 4.384], [11.251, 3.437, 9.352], [3.272, 0.608, 6.8], [9.869, 10.772, 2.804], [8.386, 1.54, 1.644], [8.889, 4.726, 9.121], [9.53, 1.479, 4.79], [1.953, 1.817, 8.763], [5.761, 1.47, 8.529], [7.219, 3.73, 7.336], [0.932, 7.013, 1.326], [0.914, 10.932, 7.611], [4.243, 2.575, 11.24], [10.66, 5.471, 10.919], [9.815, 0.647, 7.161], [7.266, 8.699, 7.536], [4.303, 3.909, 8.799], [4.818, 9.046, 8.454], [6.824, 8.182, 3.56], [1.525, 7.786, 3.923], [4.84, 5.063, 11.222], [7.243, 0.879, 6.06], [0.846, 4.472, 1.696], [0.952, 8.246, 9.244], [10.65, 5.416, 4.677], [9.108, 3.755, 3.162], [2.758, 2.202, 2.229], [6.218, 8.437, 0.581], [4.414, 4.735, 6.346], [11.241, 1.823, 2.598], [2.993, 10.769, 9.224], [9.833, 3.673, 6.898], [8.262, 6.117, 3.956], [6.159, 6.857, 9.161], [1.344, 0.411, 4.655], [6.977, 3.706, 0.698], [3.318, 9.374, 5.222]], "Si": [[4.194, 2.424, 1.578], [10.051, 4.2, 10.09], [3.961, 3.922, 10.351], [8.599, 4.503, 7.5], [5.779, 4.655, 1.229], [10.645, 10.886, 8.085], [11.261, 5.694, 1.105], [5.881, 7.91, 7.998], [2.405, 8.089, 5.284], [8.302, 9.447, 8.567], [4.293, 9.937, 9.703], [1.255, 7.226, 8.039], [4.767, 6.118, 5.675], [5.251, 11.241, 2.793], [6.587, 0.562, 9.511], [2.303, 0.403, 8.054], [1.321, 2.75, 9.911], [8.818, 0.504, 5.857], [7.996, 2.508, 0.365], [4.68, 8.71, 1.034], [6.793, 6.591, 3.458], [9.528, 5.237, 3.484]]}}, "structure_relaxed_by_dft": {"cubic_cell_side_angstrom": 11.242, "positions_angstrom": {"Bi": [[0.675, 9.656, 10.789], [8.313, 10.435, 1.262], [5.735, 2.309, 6.597], [10.826, 8.628, 2.699], [6.775, 9.693, 4.995], [0.094, 3.189, 5.647], [2.5, 6.306, 2.78], [7.328, 6.944, 10.714], [9.94, 6.928, 6.145]], "Ga": [[1.143, 2.74, 1.502], [0.613, 0.177, 3.069], [3.018, 11.111, 5.161], [9.433, 1.746, 2.976], [3.105, 4.679, 7.509]], "O": [[4.822, 3.793, 2.187], [6.845, 10.812, 3.082], [8.292, 5.89, 6.849], [3.768, 9.078, 10.954], [7.736, 10.895, 8.812], [2.345, 4.012, 10.379], [4.575, 9.9, 2.085], [8.818, 10.145, 5.293], [11.067, 6.287, 7.759], [8.322, 8.608, 9.944], [3.208, 6.691, 5.202], [1.31, 8.011, 6.628], [5.548, 10.869, 10.302], [1.789, 3.932, 6.526], [10.089, 9.014, 0.709], [9.877, 5.99, 2.189], [3.924, 7.394, 1.758], [4.6, 0.244, 4.251], [9.416, 3.183, 11.116], [6.475, 5.923, 1.902], [2.533, 6.273, 8.216], [10.611, 11.009, 9.69], [9.771, 9.425, 7.841], [5.332, 7.383, 6.538], [5.238, 1.205, 1.848], [7.332, 1.617, 10.392], [0.961, 1.909, 11.152], [1.116, 9.968, 2.109], [5.509, 6.171, 4.232], [0.013, 3.6, 9.318], [3.282, 0.682, 6.79], [9.816, 10.926, 2.709], [8.315, 1.46, 1.485], [8.788, 4.748, 9.132], [9.397, 1.538, 4.783], [1.902, 1.906, 8.684], [5.599, 1.267, 8.367], [7.216, 3.492, 7.422], [0.83, 7.078, 1.431], [0.953, 10.897, 7.619], [4.297, 2.548, 11.151], [10.527, 5.568, 10.928], [9.813, 0.648, 7.131], [7.26, 8.675, 7.509], [4.274, 3.84, 8.707], [4.823, 9.121, 8.451], [7.232, 8.109, 3.447], [1.437, 7.81, 3.973], [4.869, 5.04, 11.128], [7.202, 0.7, 6.037], [0.839, 4.543, 1.684], [0.938, 8.159, 9.304], [10.548, 5.219, 4.669], [9.174, 3.572, 2.952], [2.756, 2.19, 2.16], [6.17, 8.381, 0.576], [4.556, 4.78, 6.298], [0.04, 1.868, 2.656], [3.003, 10.846, 9.256], [9.816, 3.679, 6.96], [8.073, 5.724, 4.014], [6.047, 6.838, 9.076], [1.348, 0.361, 4.677], [7.017, 3.732, 0.683], [3.272, 9.31, 5.328]], "Si": [[4.207, 2.394, 1.533], [10.008, 4.275, 10.064], [3.987, 3.9, 10.27], [8.509, 4.417, 7.52], [5.787, 4.634, 1.195], [10.632, 10.843, 8.078], [11.133, 5.75, 1.164], [5.832, 7.95, 7.955], [2.3, 8.065, 5.355], [8.296, 9.402, 8.56], [4.299, 9.99, 9.717], [1.192, 7.155, 8.075], [4.716, 6.203, 5.628], [5.251, 11.166, 2.815], [6.552, 0.586, 9.428], [2.314, 0.472, 8.048], [1.312, 2.814, 9.875], [8.814, 0.468, 5.831], [8.003, 2.526, 0.283], [4.635, 8.652, 1.043], [6.829, 6.556, 3.391], [9.425, 5.033, 3.464]]}}, "run_times": ["r²SCAN response to a field in our DFT code, 6 runs (101 atoms): 26 to 34 s each on one H100.", "r²SCAN+rVV10 relaxation in our DFT code, 3 runs (101 atoms): 81 to 162 s each on 8 vCPUs (AMD EPYC, Intel Xeon).", "r²SCAN+rVV10 force constants in our DFT code, along moves proposed by the learned potential PET-MAD-S 1.6, 3 runs (101 atoms): 179 to 205 s each on 8 vCPUs (AMD EPYC, Intel Xeon)."]}